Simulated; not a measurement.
{"film": "amorphous In–Ga–Zn oxide (In:Ga:Zn = 2:1:1)", "defect": "one added H", "series": "Added H atoms in amorphous In–Ga–Zn oxide (In:Ga:Zn = 2:1:1), from site to site", "method": "Plane-wave PAW DFT in our DFT code, at the one k-point (¼, ¼, ¼) and at the film's own fixed lattice. r²SCAN found the structures, with the middle of a smooth cutoff at 330 eV in the searches and then at 540 eV. HSE06, DD-PBE0 and HISS are single points at those structures, at 510 eV. DD-PBE0 has 1/ε∞ = 0.267 of exact exchange, by the film's calculated ε∞, and HISS is a double range-separated hybrid. An even number of electrons was relaxed without spin, and then tested for a lower magnetic state in r²SCAN, but in the hybrids only at saddles with a narrow gap. \"HSE06, relaxed\" is no single point, but has each structure converged again in HSE06. At each charge DFT relaxed starting structures about the site, and for a full shell that stayed there a learned potential proposed more. The lowest form at the site was taken, which needn't be the lowest in the cell. Where hops were searched, it then settled, step by step, into any lower minimum that it reaches with its electrons kept, either over less than 0.2 eV or, if that minimum is no hop away, by a way no higher than its lowest hop. Values are for the settled form unless they say otherwise. H was searched throughout one sphere, of radius 3.5 Å about an O, so its forms lie at different places. At +1 it's a hydroxyl. At −1 it was searched as H⁻ on metal, and separately as a hydroxyl beside two electrons that metals trap within 4.2 Å of the H, and a level takes the lower of those in each method unless it says otherwise. That second search mostly began by drawing two metals together as the O between them made way. It had no learned potential, hops or settling, so how fast its form arises is unknown, and charge 0 wasn't started from it. A formation energy has the Fermi level at the conduction edge, counts O from ½O₂ and H from ½H₂ at rest, and has Kumagai and Oba's correction for a charge's images. A level (q/q′) is the Fermi level at which those charges tie. Levels are counted from the same method's conduction edge in the perfect cell, with its atoms at rest, so a negative one is in the gap and a positive one in the band. That edge is at Γ, from a 2×2×2 mesh. Electrons that spread over more than a quarter of the atoms are the band's, and give no value. Atoms' shares and charges, lengths and harmonic wavenumbers are r²SCAN's. A free energy adds the ideal gas and three modes for each atom that comes or goes, and no other change in the film's vibrations or edges. To see whether the glass itself had relaxed, each full shell's form was undone, with any missing O put back in the best of up to 25 holes. A form one hop away wasn't, and may include such a gain. It's the end of one of the lowest few hops, and others may end lower. In, Ga and Zn count as bonded to O within 2.65, 2.35 and 2.5 Å, and to H within 2.45, 2.2 and 2.25. A bond to O is broken or made if it passes that by 0.15 Å on both sides. Coordinates are in Å from the O, the vacant site, the H or the middle of two H.", "film's_making": "The film is modelled by 8 cubic, periodic and stoichiometric cells of 171 atoms, with no surface and no hydrogen of their own. A learned potential cooled each from a melt, at 10 K/ps from 1,900 to 700 K, at no pressure. r²SCAN relaxed the cells to zero pressure, though a cube keeps a shear stress of about 1 GPa, and aged them: it put a vacancy (neutral, and +2) or a proton at each O, or a hydride beside each metal atom, relaxed, undid that and relaxed again, and kept any form that was over 0.04 eV lower with no O–O or metal–metal bond. A wider search can still find lower ones. A sputtered or ALD film isn't made so, and its structure may differ.", "known_errors": "At 34 sites r²SCAN's search was repeated with twice the effort and another seed. Of their 60 forms, 49 kept their energy within 0.05 eV. Seven came out lower, by up to 0.4 eV (about 30% of r²SCAN's gap), and four higher, by up to 0.75. Forms in five compositions were relaxed again in cells eight times as large, in r²SCAN at the lower cutoff and with no new search. Some bare vacancies then gave their electrons to the band, and fell by 0.4 to 1.5 eV (30% of r²SCAN's gap or more), so the small cell can hold forms that a film wouldn't. They were all three neutral ones whose filled level lay within 0.3 eV of the conduction edge, three of 13 from there to 0.7, and seven of nine at +1 within 0.6, but none of 13 deeper forms. With electrons kept at the defect, 39 levels moved by 0.05 eV (root mean square; 4% of that gap), and 81 formation energies by 0.06, but 20 others, in which more than five atoms move over 0.5 Å, by 0.18 (15%). At the same structures, 16 r²SCAN levels differed in VASP by 0.04 eV, and 40 formation energies by 0.07 (root mean squares; 3 and 5% of the gap). From each method's conduction edge, 29 levels lay on average 0.57 eV higher in r²SCAN than in the RPA with G₀W₀'s edge, and 0.40 higher in HSE06 (19 and 14% of G₀W₀'s gap). DD-PBE0's and HISS's differed from the RPA's by 2 and 5% of it (root mean squares), though their gaps are 17% wider. Those tests were made before the hydroxyl was searched at −1. With about twice the starts its energy stayed within 0.05 eV at 17 of 24 sites, fell at six, by up to 0.3 eV (about 25% of r²SCAN's gap), and rose at one, by 0.4. A site then also starts from the whole cell's other minima, which lowered about one in eight, by a median of 0.3 eV and up to 1.2. Others may be missed by as much. In cells eight times as large, 20 forms with two electrons trapped beside one H were relaxed again too. Five of the nine whose filled level lay over r²SCAN's conduction edge or within 0.3 eV of it gave them to the band, but none of 11 deeper ones. With their electrons kept, their levels moved by 0.05 eV (root mean square; 3% of r²SCAN's gap). With the hydroxyl, 13 r²SCAN levels differed in VASP by 0.02 eV (2% of the gap), and 11 lay on average 0.57 eV over the RPA's, HSE06's 0.36 over, DD-PBE0's 0.04 under and HISS's 0.06 over (19, 12, 1 and 2% of G₀W₀'s gap). The correction for images puts its whole charge at the H, which by a model of two point charges lowers its level by about 0.02 eV.", "lab_check": "We found no measured thermodynamic level or formation energy of this defect in an amorphous film, so those and their trends with composition are unchecked. r²SCAN and HSE06 make H a shallow donor in crystalline ZnO, In₂O₃ and β-Ga₂O₃, as H or muonium is observed to be, while DD-PBE0 and HISS put its (+1/−1) level 0.3 eV under β-Ga₂O₃'s conduction edge. In dense amorphous InGaZnO₄ each method makes the lowest H⁺ stabler than the lowest H⁻ up to the conduction edge, in all eight cells, and in HSE06 no neutral atom was stable at any of 58 sites, as measured carriers and muons imply. A hydroxyl beside two trapped electrons, which was searched after that check, is stabler than the cell's lowest H⁺ at the edge in one of them in DD-PBE0 and HISS, and in none in r²SCAN or HSE06. With no bar set, H⁻'s filled level there (at the 50 or so sites where it stood out from the valence band) was on average 27% shallower in HSE06 than a measured state that grows with H but may be OH's, and 3 to 6% deeper in HISS and DD-PBE0. Five of hydrogen's harmonic wavenumbers in crystalline ZnO and In₂O₃ were 5.3% from measured ones in r²SCAN (root mean square, with the stretches' anharmonicity taken out), which just misses our bar of 5%. HSE06's gap of amorphous InGaZnO₄ is 21% under measured ones, and DD-PBE0's and HISS's are 8 to 9% over.", "cell": {"atoms": "In36 Ga18 Zn18 O99", "side_Å": 13.0, "film's_density_g/cm³": 6.1}, "site": "cell 4, site 132, an O that was chosen at random, apart from its cell's others", "cell's_gap_eV": {"r²SCAN": 1.24, "HSE06": 2.34, "DD-PBE0": 3.2, "HISS": 3.27, "HSE06, relaxed": 2.38}, "calculated_static_permittivity_in_the_correction": 13.8, "charges": [{"charge": "+1", "starting_structures": "55, of which 13 went to another place or bonding", "hydrogen_is": "a hydroxyl", "hydrogen": [{"nearest_O_Å": 1.007, "next_O_Å": 1.58, "between_those_O_Å": 2.52, "nearest_O's_metals": "Ga at 1.87 Å (4 O), Ga at 1.94 Å (6 O)", "Bader_charge_e": 0.63}], "from_the_chosen_site_Å": 3.49, "film's_change": {"furthest_move": "Zn by 0.65 Å", "move_over_0.5_Å": "1 Zn", "bonds_broken": "1 In–O", "bonds_made": "1 In–O, 1 Ga–O and 1 Zn–O"}, "atoms_within_3.5_Å_xyz": "H 0.00 0.00 0.00; O 0.90 -0.41 -0.20; O -1.08 0.69 0.92; Ga 0.64 -2.26 -0.02; In 0.68 1.24 1.99; Ga 2.15 0.81 -1.03; O -0.77 -2.29 1.11; O 1.46 2.28 0.30; O 0.72 1.60 -2.14; Ga -2.52 1.23 -0.12; O -2.43 -0.16 -1.41; In -1.76 -0.81 2.23; In -0.07 3.16 -1.14; O 0.48 -2.81 -1.79; O 2.40 0.20 2.39", "H's_wavenumbers_cm⁻¹": [2872, 1315, 954], "formation_energy_eV": {"r²SCAN": -0.87, "HSE06": -0.71, "DD-PBE0": -0.35, "HISS": -0.35, "HSE06, relaxed": -0.65}, "of_which_the_images'_correction_in_r²SCAN_eV": 0.09, "to_add_for_a_free_energy_eV": {"for its H, against 0.05 bar of H₂": {"100 °C": 0.44}}}, {"charge": "0", "searched_without": "any start from the hydroxyl beside trapped electrons, which with one electron may be a form too, and the lowest", "starting_structures": "2, of which 1 gave electrons to the conduction band", "hydrogen_is": "H on metal", "hydrogen": [{"nearest_O_Å": 2.321, "its_metals": "Zn at 1.69 Å (4 O), In at 2.07 Å (5 O)", "Bader_charge_e": -0.27}], "from_the_chosen_site_Å": 2.84, "film's_change": {"furthest_move": "O by 0.61 Å", "move_over_0.5_Å": "1 O", "bonds_broken": "1 In–O and 1 Zn–O", "bonds_made": "1 In–O"}, "formation_energy_eV": {"r²SCAN": 2.06, "HSE06": 2.41, "DD-PBE0": 2.44, "HISS": 2.57}}, {"charge": "−1", "searched_as": "H⁻ on metal", "starting_structures": "45, of which 9 went to another place or bonding and 11 gave electrons to the conduction band", "hydrogen_is": "H on metal", "hydrogen": [{"nearest_O_Å": 2.482, "its_metals": "Zn at 1.69 Å (4 O), In at 1.91 Å (5 O)", "Bader_charge_e": -0.46}], "from_the_chosen_site_Å": 2.95, "film's_change": {"furthest_move": "O by 0.73 Å", "move_over_0.5_Å": "1 O", "bonds_broken": "1 In–O", "bonds_made": "1 In–O and 1 Zn–O"}, "atoms_within_3.5_Å_xyz": "H 0.00 0.00 0.00; Zn 0.33 0.07 -1.65; In 1.30 0.83 1.14; O -0.72 1.75 -1.60; O -0.11 -0.54 2.43; In -1.71 1.96 0.17; O 2.17 -0.99 -1.06; Zn -1.44 -1.63 1.54; O -0.22 2.20 1.68; O -0.45 -1.56 -2.33; O -2.37 0.56 1.55; O -0.77 -2.80 0.02; In 0.96 -2.66 -1.09; O 2.40 1.89 -0.49; Zn -2.15 -1.85 -1.25; O 2.64 -0.67 1.78; O 1.40 0.96 -3.03; Zn 1.05 2.67 -1.99", "H's_wavenumbers_cm⁻¹": [1497, 975, 764], "highest_filled_Kohn–Sham_level_with_over_8%_on_H,_where_near_or_over_the_valence_edge_eV": {"r²SCAN": -0.83, "HSE06": -1.77, "DD-PBE0": -2.61, "HISS": -2.58, "HSE06, relaxed": -1.87}, "formation_energy_eV": {"r²SCAN": 1.22, "HSE06": 1.01, "DD-PBE0": 0.62, "HISS": 0.54, "HSE06, relaxed": 0.97}, "of_which_the_images'_correction_in_r²SCAN_eV": 0.11, "to_add_for_a_free_energy_eV": {"for its H, against 0.05 bar of H₂": {"100 °C": 0.32, "250 °C": 0.44}}}, {"charge": "−1", "searched_as": "a hydroxyl beside two trapped electrons", "starting_structures": "94, of which 14 went to another place or bonding, 49 gave electrons to the conduction band and 1 trapped their charge elsewhere in the film", "hydrogen_is": "a hydroxyl", "hydrogen": [{"nearest_O_Å": 0.976, "next_O_Å": 1.97, "between_those_O_Å": 2.81, "nearest_O's_metals": "Zn at 2.05 Å (5 O), Zn at 2.11 Å (5 O), In at 2.23 Å (5 O)", "Bader_charge_e": 0.61}], "trapped_electrons": {"of_the_highest_filled_level": "In with 3 O has 22% (and gains 0.72 e), In with 4 O has 15% (and gains 0.42 e)", "closest_of_those_metals": "In–In at 2.72 Å, against 4.59 in the perfect film"}, "from_the_chosen_site_Å": 2.93, "film's_change": {"furthest_move": "In by 2.78 Å", "move_over_0.5_Å": "1 In and 2 O", "bonds_broken": "6 In–O", "bonds_made": "3 In–O"}, "atoms_within_3.5_Å_xyz": "H 0.00 0.00 0.00; O 0.39 0.89 -0.11; O 0.45 -1.90 0.27; O -1.15 -0.25 2.10; Zn 1.41 0.64 -1.93; Zn 2.21 0.99 0.83; Ga 0.54 -1.58 2.09; O 2.73 -0.22 -0.68; In -0.71 2.69 0.61; O 0.81 -1.17 -2.58; Ga 2.09 -2.00 -0.58; O 1.64 -0.03 2.52; O -1.72 2.26 -1.19; O -2.42 -0.78 -2.23; In -3.11 0.08 1.34; O 1.32 3.13 0.78", "H's_wavenumbers_cm⁻¹": [3541, 902, 842], "trapped_electrons'_Kohn–Sham_level_eV": {"r²SCAN": -0.49, "HSE06": -1.12, "DD-PBE0": -1.91, "HISS": -1.69}, "formation_energy_eV": {"r²SCAN": 0.75, "HSE06": 0.43, "DD-PBE0": 0.06, "HISS": 0.03}, "of_which_the_images'_correction_in_r²SCAN_eV": 0.08, "to_add_for_a_free_energy_eV": {"for its H, against 0.05 bar of H₂": {"100 °C": 0.44}}, "relaxed_at_+1,_in_r²SCAN_at_the_lower_cutoff": {"over_the_form_given_at_+1_eV": 1.03, "film's_furthest_atom_from_its_first_place_Å": 2.33}}], "level_(+1/−1)_from_the_conduction_edge_eV": {"r²SCAN": 0.81, "HSE06": 0.57, "DD-PBE0": 0.21, "HISS": 0.19}, "that_level_with_each_form_at_−1_eV": {"searched as H⁻ on metal": {"r²SCAN": 1.05, "HSE06": 0.86, "DD-PBE0": 0.49, "HISS": 0.44, "HSE06, relaxed": 0.81}, "searched as a hydroxyl beside two trapped electrons": {"r²SCAN": 0.81, "HSE06": 0.57, "DD-PBE0": 0.21, "HISS": 0.19}}, "stable_charge_at_the_conduction_edge,_before_any_hop": {"r²SCAN": "+1", "HSE06": "+1", "DD-PBE0": "+1", "HISS": "+1"}, "those_methods_agree_on_it": true, "notes": ["At charge 0, in relaxed HSE06, the electrons lie in the conduction band, so there is no value.", "At charge 0, the program warns of unconfirmed_state in HSE06, DD-PBE0 and HISS.", "At charge 0, the program warns of gap_may_close in relaxed HSE06.", "At charge 0, relaxing in HSE06 led to another structure, with a move of 1.8 Å, so that has no value.", "In the second form at −1, relaxing in HSE06 led to another structure, with a move of 0.5 Å, so that has no value.", "In the second form at −1, the film doesn't go back once the defect is undone, but in r²SCAN stays 1.66 eV over where it began."], "note_on_the_runs": "A run of rough relaxations has up to four, with the time of all and the steps of the longest.", "run_times": ["rough r²SCAN relaxations of a search, in our DFT code, 31 runs (171 to 172 atoms): 51 to 780 s each on 8 vCPUs (AMD EPYC, Intel Xeon).", "relaxations with a learned potential, and not DFT, 2 runs (172 atoms): 4 to 6 s each on one shared H100.", "r²SCAN relaxation and single point, in our DFT code, 5 runs (171 to 172 atoms): 189 to 576 s each on 8 vCPUs (AMD EPYC).", "single points in HSE06, DD-PBE0, HISS, with the search for lower states, in our DFT code, 4 runs (171 to 172 atoms): 39 to 237 s each on one H200.", "HSE06 relaxation and single point, in our DFT code, 4 runs (171 to 172 atoms): 22 to 77 s each on one H200.", "r²SCAN force constants by finite differences, in our DFT code, 3 runs (172 atoms): 257 to 660 s each on 8 vCPUs (AMD EPYC).", "the molecule H₂ in each method, in our DFT code (2 atoms): 179 s on 8 vCPUs (AMD EPYC).", "rough r²SCAN relaxations of a search, in our DFT code, 26 runs (171 to 172 atoms): 144 to 2,873 s each on 4 vCPUs (AMD EPYC, Intel Xeon).", "single points in HSE06, DD-PBE0, HISS, with the search for lower states, in our DFT code (172 atoms): 50 s on one H100.", "HSE06 relaxation and single point, in our DFT code (172 atoms): 36 s on one H100.", "r²SCAN relaxation and single point, in our DFT code (171 atoms): 14 s on one H200.", "single points in r²SCAN, HSE06, DD-PBE0, HISS, with the search for lower states, in our DFT code (171 atoms): 123 s on one H200.", "single points in HSE06, with the search for lower states, in our DFT code (171 atoms): 37 s on one H200."]}